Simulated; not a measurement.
{"step": "N(CH3)2* → CH3NCH2* + H*", "face": "CoAl(110)", "about": "Part of a network of reactions for the thermal atomic layer deposition of CoAl on itself. The slab was cut from the crystal at rev-vdW-DF2's lattice (a = 2.839 Å), and is 6.2 Å thick, with its lowest 50% of atoms held and Al and Co outermost. It's the face that NiAl and RhAl have lowest in rev-vdW-DF2, and its surface energy is 5% above that of CoAl's own lowest, (210), at the middle of the film's range of chemical potentials. In rev-vdW-DF2's tests of this slab with Cl, CO and an adatom, a finer k-mesh than the energies' moved an energy of adsorption by up to 0.02 eV (0.8%), a wider cell (where the site was the same) by 0.006 eV (0.3%), and more held layers by 0.04 eV (1.9%), where the percentages are of those energies' mean size. The clean slab has no moment in rev-vdW-DF2, but r²SCAN+rVV10 has a magnetic state that is 41 meV an atom lower, which isn't used.", "method": "Plane-wave PAW DFT in our DFT code. rev-vdW-DF2 made the structures and vibrations, from starts that learned potentials proposed, and r²SCAN+rVV10, optB88-vdW and RPBE are single points on those structures. optB88-vdW is close kin to rev-vdW-DF2, so their agreement shows little, and RPBE has no dispersion, so it binds large fragments too weakly. A star marks what is adsorbed. Each fragment is alone in its cell on a clean face, where a film that grows is crowded and rough. Energies are electronic, with no zero-point energy unless they say so. The slab is Al32Co32, with its lowest 32 atoms held, in a cell of 0.91 nm² by 22.5 Å, with a dipole correction. Its k-mesh is 2×2 shifted for structures and 3×3 shifted for energies, which are extrapolated from a Gaussian smearing of 0.2 eV. Each energy had a search for lower electronic states. rev-vdW-DF2's also tested for a magnet, and the other methods have spin only where it found one. Wavenumbers are with the slab held still, so by the reduced mass the stretch of a bond to one of its atoms is too low, by up to about half where that atom is much the lighter. Reactants and products are each at their lowest found, and apart, from runs that aren't among those timed here. Atoms count as bonded within 1.22 times the sum of their covalent radii plus 0.1 Å, and hollows of different stacking aren't told apart.", "search": "The learned potential PET-MAD began 18 scans and 40 guesses with the bonds half made, and refined the lowest, which it also tried at 24 other places. Another learned potential climbed from 32 copies of the lowest tops. DFT tried 1 of the lowest paths, and a lower one may exist. Moves between sites and conformers are taken to be faster than the step. One calculator jumped between all these structures, which is the likely cause of any warning on its trajectory's energy.", "known_errors": ["Against 15 barriers of small molecules on Ru, Rh, Ir and NiAl, derived from measurements (three are those of functionals that match molecular beams, one of them RPBE), the mean absolute error was 0.41 eV (46% of the mean size) in rev-vdW-DF2, 0.50 (55%) in r²SCAN+rVV10, 0.35 (39%) in optB88-vdW and 0.16 (18%) in RPBE. On average rev-vdW-DF2 put the 7 from the gas 0.56 eV (77%) too low, the 5 splittings on the surface 0.29 eV (31%) too low and the 3 recombinations 0.28 eV (22%) too high. In rev-vdW-DF2, 29 differences between them of over 0.2 eV (0.87 on average) were 58% off, and 86% had the right sign. So rev-vdW-DF2 missed our pass mark (0.2 eV and 25%, with differences under 50% off and 85% right in sign). RPBE met it. Trends between faces are barely tested. No measured case had a halogen, a precursor or a large ligand, or was on Mo or a silicide.", "A random 162 steps were searched again on PET-MAD alone, about three times as hard and from another seed. In rev-vdW-DF2 its top was over 0.1 eV lower (about 14% of a typical barrier) in 24, and that much higher in 11. Only 10 of the lower ones were converged saddles that lead to the products, and those were at most 0.5 eV lower.", "As a test of the program alone, VASP made r²SCAN+rVV10 single points on the same structures for 1099 steps of smaller fragments without spin. Its barriers differed from our DFT code's by a mean 0.004 eV (0.6% of their mean size), and by at most 0.03."], "outcome": "The top is a saddle that was converged on DFT's forces, with a negative curvature along its mode. DFT relaxations from its two sides gave the structures before and after it. Those could stop at 0.05 eV/Å, so either may be a shelf and no true minimum.", "top_above_the_reactants_eV": {"rev-vdW-DF2": 0.3, "r²SCAN+rVV10": 0.29, "optB88-vdW": 0.38, "RPBE": 0.38, "range": "0.09 eV, 27% of their mean size (0.09 eV without RPBE)"}, "reaction_energy_eV": {"rev-vdW-DF2": -0.84, "r²SCAN+rVV10": -1.0, "optB88-vdW": -0.68, "RPBE": -0.7, "range": "0.32 eV, 40% of their mean size (0.32 eV without RPBE)", "signs": "agree"}, "rates": {"about": "By transition-state theory, at kT/h over the highest in free energy of the top and the two sides, with no tunnelling, diffusion or count of equivalent paths. Where two fragments meet, a constant is per site, and is to be multiplied by both coverages. The adsorbate's atoms vibrate harmonically on a rigid slab, with imaginary modes and those under 50 cm⁻¹ raised to that, which understates the entropy of what is loosely bound.", "°C": [200, 300, 400], "forward": {"rev-vdW-DF2_zero_point_change_to_the_top_eV": -0.13, "rev-vdW-DF2_prefactor_over_the_top_at_300_°C_per_s": "9.1e+12", "log10_rate_constant_per_s": {"rev-vdW-DF2": [11.0, 11.4, 11.7], "r²SCAN+rVV10": [11.1, 11.5, 11.8], "optB88-vdW": [10.1, 10.7, 11.1], "RPBE": [10.2, 10.7, 11.1], "range": [1.0, 0.8, 0.7], "range_without_RPBE": [1.0, 0.8, 0.7]}}, "backward": {"rev-vdW-DF2_zero_point_change_to_the_top_eV": 0.05, "rev-vdW-DF2_prefactor_over_the_top_at_300_°C_per_s": "1.9e+13", "log10_rate_constant_per_s": {"rev-vdW-DF2": [0.5, 2.8, 4.4], "r²SCAN+rVV10": [-1.1, 1.5, 3.3], "optB88-vdW": [1.4, 3.5, 5.0], "RPBE": [1.2, 3.4, 4.9], "range": [2.5, 2.0, 1.7], "range_without_RPBE": [2.5, 2.0, 1.7]}}}, "in_rev-vdW-DF2": {"apart": {"N(CH3)2*": "N to 1 Al and 1 Co; H to 1 Co", "CH3NCH2*": "C to 1 Al and 2 Co; H to 1 Co; N to 1 Al and 1 Co", "H*": "H to 2 Co"}, "along_the_path": {"before": {"eV_against_the_top_on_the_structures_mesh": -0.31, "parting_C6–H9_Å": 1.14, "bonded": "N to 1 Al and 1 Co; H to 1 Co"}, "top": {"eV_against_the_top_on_the_structures_mesh": 0.0, "parting_C6–H9_Å": 1.48, "bonded": "N to 1 Al and 1 Co; C to 1 Co; H to 1 Co"}, "after": {"eV_against_the_top_on_the_structures_mesh": -0.66, "parting_C6–H9_Å": 2.48, "bonded": "N to 1 Al and 1 Co; C to 1 Co; H to 1 Al and 2 Co"}}, "at_the_top": {"bonds_to_the_slab_Å": {"N5–Al(s)": [1.94], "N5–Co(s)": [2.01], "C6–Co(s)": [2.12], "H9–Co(s)": [1.5]}, "own_bonds_Å": {"C1–H2": 1.1, "C1–H3": 1.1, "C1–H4": 1.1, "C1–N5": 1.47, "N5–C6": 1.47, "C6–H7": 1.11, "C6–H8": 1.11}, "bader_charge_e": -0.83, "bader_charges_e": {"C1": 0.31, "H2": -0.01, "H3": 0.0, "H4": 0.01, "N5": -1.25, "C6": 0.15, "H7": 0.01, "H8": 0.01, "H9": -0.06}, "work_function_eV": {"clean": 5.0, "with_it": 4.34}, "d_band_centre_of_the_bonded_atoms_when_clean_eV": -0.72, "largest_move_of_a_slab_atom_Å": 0.17, "wavenumbers_cm-1": "756i 129 130 160 210 228 292 382 421 642 850 907 1024 1091 1123 1204 1229 1389 1407 1425 1439 1990 2864 2892 2904 2955 2971", "structure_Å": "C1 0.00 0.00 2.68; H2 -0.01 1.07 2.40; H3 -0.77 -0.16 3.45; H4 0.99 -0.25 3.10; N5 -0.29 -0.83 1.49; C6 -0.49 -2.23 1.89; H7 -1.41 -2.33 2.49; H8 0.36 -2.56 2.52; H9 -0.59 -3.56 1.27; Al(s) -1.57 -0.47 0.08; Co(s) 0.95 -0.69 -0.09; Co(s) -0.61 -2.94 -0.09"}}, "run_times": ["a search for a fragment's poses with the learned potential PET-MAD (73 atoms): 530 s on 16 vCPUs (AMD EPYC).", "a search for a step's saddles with the learned potential PET-MAD (73 atoms): 847 s on 16 vCPUs (AMD EPYC).", "rev-vdW-DF2 search for a saddle and its ends in our DFT code, with the learned potential PET-MAD choosing the steps (73 atoms): 205 s on 16 vCPUs (AMD EPYC).", "rev-vdW-DF2 relaxation of a slab in our DFT code (64 atoms): 17 s on 16 vCPUs (AMD EPYC).", "rev-vdW-DF2 single point on a slab in our DFT code, with a search for lower electronic states, 3 runs (64 to 73 atoms): 11 to 395 s each on 16 vCPUs (AMD EPYC).", "r²SCAN+rVV10 single point on a slab in our DFT code, with a search for lower electronic states, 2 runs (64 to 73 atoms): 62 to 113 s each on 16 vCPUs (AMD EPYC, Intel Xeon).", "optB88-vdW single point on a slab in our DFT code, with a search for lower electronic states, 2 runs (64 to 73 atoms): 23 to 44 s each on 16 vCPUs (AMD EPYC).", "RPBE single point on a slab in our DFT code, with a search for lower electronic states, 2 runs (64 to 73 atoms): 15 to 34 s each on 16 vCPUs (AMD EPYC).", "searches for saddles and their ends with a learned potential, and not DFT (73 atoms): 21 s on one shared H100.", "rev-vdW-DF2 force constants of an adsorbate by finite differences in our DFT code, 2 runs (73 atoms): 378 to 446 s each on 16 vCPUs (AMD EPYC)."]}